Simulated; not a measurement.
{"material": "A free film of θ (C2/m) Al2O3 with (001) faces, 6 layers of cations thick, in a 2×1 cell, at its crystal's own lattice, with 2 × (HCl taken up) on each face of the cell", "series": ["A free film of θ (C2/m) Al2O3 with (001) faces, 6 layers of cations thick, in a 2×1 cell, at its crystal's own lattice, with both faces ended alike. What changes is the ending."], "method": "Plane-wave PAW DFT in VASP 6.6.1, with static nuclei and a 600 eV cutoff, on a neutral periodic film of Al24O36Cl4H4 with 14 Å of vacuum and a dipole correction. It was cut from the crystal's r²SCAN+rVV10 structure (indexed on a cell of 11.771, 2.904 and 5.610 Å at 90.0°, 104.0° and 90.0°), with a face of 5.807 × 6.062 Å at 76.1°. Energies are on a 2×2 k-mesh that is shifted off Γ. Levels are on a 2×2 one with Γ, which can miss a band's edge, and so are HSE06's energies, as differences from r²SCAN+rVV10's. One-shot HSE06 is HSE06's energy and levels on r²SCAN+rVV10's orbitals, without self-consistency. There is no vibrational energy, substrate or electrode. The learned potential PET-MAD, with an electrostatic term of ours, relaxed 660 arrangements of a face on 2 cuts of the crystal, with the inside held, and then 22 whole films. With its steps, r²SCAN+rVV10 relaxed 1 structure. No larger cell was searched, and no other phase unless the film fell into it. Its cations were cut only as they can be in the face's smallest cell. Every atom was free, with no symmetry. The other functionals' values are single points on that structure and on its crystal's. By our own marks, a film keeps its phase if at most a twentieth of its middle layers' bonds break, as few are new, and as vectors they lie within 0.35 Å of the crystal's on average. A bond that moves by over 1.2 Å counts as broken.", "known_errors": ["We have no measured energy for this sort of ending.", "The crystals' ionisation energies in HSE06, one-shot or self-consistent, against 9 from photoemission on oxides and GaN: 7% off on average (our mark is 10%), and 3 are too large in size; the changes between them are 71% off (mark 50%), and 24 of 27 go the right way. This missed our marks.", "A search with twice the effort, from another seed, found a lower form, by over 0.02 J/m², in 3 of 34 films with an ending or moved ions that keep their phase. The largest gain was 0.09 J/m², or 8% of their mean surface energy.", "The records give the forms so found, but a film with no such start may have missed as much.", "With hydrogen on the faces, the levels depend on which of several nearly tied arrangements is lowest. In 33 of our first 94 watered films with several forms, those within 0.1 eV of each other differed by over 0.5 eV in the vacuum's step, and by up to 1.9 eV, or 30% of an ionisation energy.", "In PBEsol, Quantum ESPRESSO's energies for each area differ from VASP's by 1.1% on average, in 82 of our bare films.", "On average over the 27 of our bare Al2O3 films that had both, one-shot HSE06 differs from self-consistent HSE06 by 0.2% in the energy for each area, +0.06 eV (+0.8%) in the ionisation energy and -0.01 eV (-0.2%) in the gap."], "thickness_at_the_crystal's_density_nm": 1.63, "r²SCAN+rVV10_phase": "Of the 52 bonds that its middle has as cut, it has broken 0, and it has made 0 new. As vectors they lie 0.00 Å from the crystal's. The coordination there is 4.9. So it keeps its phase.", "energies": {"about": "The film's energy over that of its crystal and the gases, for the area of its two faces, so it's their mean. The cell takes up 4 HCl, as free molecules at 0 K.", "surface_energy_J_per_m2": {"r²SCAN+rVV10": 0.057, "r²SCAN": 0.031, "PBEsol": -0.06, "LDA": -0.24, "one-shot HSE06": 0.023}, "the_compound's_usual_phase": "α (corundum, R-3c)", "the_film's_energy_over_that_phase's_crystal_and_the_gases_meV_per_cation": {"r²SCAN+rVV10": 87.0, "r²SCAN": 60.2, "PBEsol": 84.1, "LDA": 85.1, "one-shot HSE06": 49.2}, "its_own_crystal's_part_of_that_meV_per_cation": {"r²SCAN+rVV10": 76.9, "r²SCAN": 54.6, "PBEsol": 94.7, "LDA": 127.8, "one-shot HSE06": 45.1}, "coverage": "5.85 × (HCl taken up) per nm²", "energy_of_the_change_from_the_bare_film_eV": {"for": "each (HCl taken up)", "r²SCAN+rVV10": -2.034, "r²SCAN": -1.831, "PBEsol": -1.887, "LDA": -2.289, "one-shot HSE06": -1.687, "methods_agree_on_the_sign": "yes"}}, "r²SCAN+rVV10_stress": {"about": "The film's stress beyond its crystal's, as the mean of its two faces. It's positive where a face would shrink, and x is along the cell's first axis.", "surface_stress_N_per_m": {"xx": -5.44, "yy": -1.04, "xy": -0.01}}, "levels_eV": {"the_top's_vacuum_over_the_bottom's": {"r²SCAN+rVV10": 0.0, "r²SCAN": 0.0, "PBEsol": 0.0, "LDA": 0.0}, "about_the_edges": "Against the vacuum beside each face. The film's own edges are its last filled and first empty levels, wherever in the film they lie. The crystal's edges are those of the bulk, placed by the mean potential at the middle layers' cations, so they leave out surface states and confinement.", "the_film's_own_edges": {"r²SCAN+rVV10": {"top": {"ionisation_energy": 6.13, "electron_affinity": 2.51}, "bottom": {"ionisation_energy": 6.13, "electron_affinity": 2.51}, "gap": 3.62}, "one-shot HSE06": {"top": {"ionisation_energy": 6.78, "electron_affinity": 2.35}, "bottom": {"ionisation_energy": 6.79, "electron_affinity": 2.36}, "gap": 4.43}}, "the_crystal's_edges": {"r²SCAN+rVV10": {"top": {"ionisation_energy": 8.28, "electron_affinity": 2.71}, "bottom": {"ionisation_energy": 8.28, "electron_affinity": 2.72}, "gap": 5.56}, "one-shot HSE06": {"top": {"ionisation_energy": 9.12, "electron_affinity": 2.55}, "bottom": {"ionisation_energy": 9.12, "electron_affinity": 2.55}, "gap": 6.57}}, "change_in_the_crystal's_ionisation_energy_from_the_bare_film_as_the_faces'_mean": {"r²SCAN+rVV10": -0.19, "one-shot HSE06": -0.2, "methods_agree_on_the_sign": "yes"}}, "r²SCAN+rVV10_structure": {"about": "Coordinations are Hoppe's effective ones, with their weighted bond lengths. An anion's charge is Bader's, with its hydrogens'. A face's anions are those down to 1.2 Å under its outer layer of cations.", "space_group_within_0.05_A": "C2/m", "its_cut_leaves_two_like_faces": true, "the_crystal": {"coordination": 4.9, "bond_A": 1.85, "bader_charge_e": 2.5, "anions": ["8 O on 3 cations at 1.81 Å, -1.66 e", "4 O on 4 cations at 1.93 Å, -1.68 e"]}, "layers_of_cations_from_the_top": {"coordination": [4.9, 4.9, 4.9, 4.9, 4.9, 4.9], "bond_A": [1.882, 1.851, 1.851, 1.851, 1.851, 1.882], "bader_charge_e": [2.5, 2.5, 2.5, 2.5, 2.5, 2.5]}, "spacings_between_them_A": [2.603, 2.839, 2.607, 2.839, 2.603], "their_changes_from_the_crystal's_percent": [-0.1, 0.1, 0.1, 0.1, -0.1], "each_face's_anions_and_any_foreign_ones_inside": {"top": ["2 Cl on 1 cation at 2.12 Å, -0.79 e", "2 O on 3 cations at 1.78 Å, -1.66 e", "2 O on 4 cations at 1.93 Å, -1.68 e", "2 OH on 2 cations at 1.84 Å, -0.85 e"], "bottom": ["2 Cl on 1 cation at 2.12 Å, -0.79 e", "2 O on 3 cations at 1.78 Å, -1.66 e", "2 O on 4 cations at 1.93 Å, -1.68 e", "2 OH on 2 cations at 1.84 Å, -0.85 e"]}, "cell_A": [[5.807, 0.0, 0.0], [1.452, 5.886, 0.0], [0.0, 0.0, 32.2]], "fractional_positions": {"Cl": "0.6804 0.2832 0.7824; 0.1807 0.2816 0.7823; 0.1833 0.2633 0.2178; 0.6838 0.2610 0.2176", "H": "0.5051 0.9832 0.7595; 0.0054 0.9835 0.7594; 0.3588 0.5610 0.2406; 0.8591 0.5613 0.2405", "O": "0.0253 0.9027 0.7333; 0.5254 0.9027 0.7333; 0.3639 0.5488 0.7102; 0.8640 0.5488 0.7102; 0.7077 0.1725 0.6804; 0.2077 0.1724 0.6804; 0.5424 0.8333 0.6578; 0.0424 0.8333 0.6578; 0.3862 0.4571 0.6279; 0.8862 0.4571 0.6279; 0.7279 0.0901 0.6032; 0.2279 0.0901 0.6032; 0.0787 0.6857 0.5660; 0.5787 0.6857 0.5660; 0.9204 0.3187 0.5412; 0.4204 0.3187 0.5412; 0.7646 0.9412 0.5112; 0.2646 0.9412 0.5112; 0.0989 0.6035 0.4887; 0.5989 0.6035 0.4887; 0.9431 0.2261 0.4588; 0.4431 0.2261 0.4588; 0.7849 0.8590 0.4340; 0.2849 0.8590 0.4340; 0.1358 0.4547 0.3968; 0.6358 0.4547 0.3968; 0.4775 0.0876 0.3721; 0.9775 0.0876 0.3721; 0.3215 0.7114 0.3422; 0.8215 0.7114 0.3422; 0.1562 0.3723 0.3196; 0.6562 0.3722 0.3195; 0.5002 0.9958 0.2898; 0.0003 0.9958 0.2898; 0.8387 0.6420 0.2667; 0.3387 0.6420 0.2666", "Al": "0.6529 0.3929 0.7197; 0.1529 0.3928 0.7197; 0.7865 0.8579 0.6993; 0.2865 0.8579 0.6993; 0.4641 0.1459 0.6385; 0.9641 0.1459 0.6385; 0.0965 0.6159 0.6188; 0.5965 0.6159 0.6188; 0.7103 0.1591 0.5502; 0.2103 0.1591 0.5502; 0.3425 0.6305 0.5308; 0.8425 0.6305 0.5308; 0.0211 0.9143 0.4692; 0.5211 0.9143 0.4692; 0.1532 0.3857 0.4498; 0.6532 0.3857 0.4498; 0.7672 0.9288 0.3812; 0.2672 0.9288 0.3812; 0.3997 0.3989 0.3615; 0.8997 0.3989 0.3615; 0.0775 0.6867 0.3007; 0.5775 0.6867 0.3006; 0.2112 0.1518 0.2804; 0.7113 0.1516 0.2803"}}, "notes_on_the_results": {"doubts": ["The bare film that its change counts from lies on another cut of the crystal, so that change includes rearranging the film from one cut to the other."]}, "run_times": ["a crystal's r²SCAN+rVV10 relaxation in VASP, with steps from PET-MAD (10 atoms): 394 s on 16 vCPUs (Intel Xeon).", "a search of the faces with the learned potential PET-MAD, 7 runs (30 to 68 atoms): 96 to 349 s each on 16 vCPUs (AMD EPYC, Intel Xeon).", "a film's r²SCAN+rVV10 relaxation in VASP, with steps from PET-MAD, 6 runs (30 atoms): 283 to 620 s each on 16 vCPUs (AMD EPYC, Intel Xeon).", "a film's r²SCAN+rVV10 relaxation in VASP, with steps from PET-MAD (68 atoms): 547 s on 32 vCPUs (AMD EPYC).", "relaxations with the learned potential PET-MAD, 5 runs (30 to 68 atoms): 21 to 46 s each on 8 vCPUs (AMD EPYC, Intel Xeon).", "a film's single points in VASP, in r²SCAN+rVV10, r²SCAN, PBEsol and the LDA, with Bader's charges by critic2 (68 atoms): 667 s on 32 vCPUs (AMD EPYC).", "a film's one-shot HSE06 single point in VASP, after one in r²SCAN+rVV10, 2 runs (30 to 68 atoms): 105 to 730 s each on 16 vCPUs (AMD EPYC, Intel Xeon).", "a crystal's single points in VASP, in r²SCAN+rVV10, r²SCAN, PBEsol and the LDA, with Bader's charges by critic2, 2 runs (10 to 20 atoms): 132 to 176 s each on 16 vCPUs (AMD EPYC).", "a crystal's one-shot HSE06 single point in VASP, after one in r²SCAN+rVV10 (20 atoms): 112 s on 16 vCPUs (Intel Xeon).", "a crystal's one-shot HSE06 single point in VASP, after one in r²SCAN+rVV10, 3 runs (10 atoms): 70 to 212 s each on 8 vCPUs (AMD EPYC).", "a crystal's r²SCAN+rVV10 relaxation in VASP, with steps from PET-MAD (10 atoms): 409 s on 8 vCPUs (AMD EPYC).", "a crystal's single points in VASP, in r²SCAN+rVV10, r²SCAN, PBEsol and the LDA, with Bader's charges by critic2, 2 runs (10 atoms): 143 to 185 s each on 8 vCPUs (AMD EPYC).", "a film's single points in VASP, in r²SCAN+rVV10, r²SCAN, PBEsol and the LDA, with Bader's charges by critic2 (30 atoms): 188 s on 16 vCPUs (AMD EPYC).", "a film's HSE06 single point in VASP, after one in r²SCAN+rVV10 (30 atoms): 466 s on 32 vCPUs (AMD EPYC).", "a crystal's HSE06 single point in VASP, after one in r²SCAN+rVV10 (10 atoms): 370 s on 16 vCPUs (AMD EPYC).", "a molecule's r²SCAN+rVV10 relaxation in VASP, and its single points in the other functionals (2 atoms): 239 s on 16 vCPUs (AMD EPYC)."]}